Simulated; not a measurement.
{"formula": "Pd3B", "space_group": "P6_322", "property": "relaxed structure and formation energy", "method": {"name": "r²SCAN", "program": "dft", "known_error": "On alloys and other crystals with few anions or none in our tests, it missed measured formation enthalpies by 0.05 eV per atom and volumes by 1.5% on average. Its competing phases and elements may have used one too. Put on one zero, their energies agreed within 0.13 meV per atom in nine of ten, but about one magnetic run in fifty ended in another state."}, "notes": ["A learned potential took the relaxation's first steps, and DFT finished it. No distortion of lower symmetry was looked for, except any that an order of spins or orbitals brings, so the crystal may be unstable against one.", "The hull is built from a list of measured and predicted phases of these elements, in the same method. Most of those were relaxed by a learned potential and then loosely by DFT, which in a few left the potential's cell as it was.", "In our tests the cohesive energies of 22 transition metals missed by 0.4 eV per atom on average, and a compound carries its elements' errors in proportion.", "The states at the Fermi level are averaged over about 0.1 eV."], "structure": {"cell": {"a": 5.043, "c": 4.821}, "sites": [["Pd", "6g", 0.3221, 0, 0], ["B", "2c", "1/3", "2/3", 0.25]], "relaxed_in": "r²SCAN", "before_relaxation": {"source": "a calculated one from the Alexandria database", "space_group": "P6_322", "cell": {"a": 5.09, "c": 4.857}, "sites": [["Pd", "6g", 0.3219, 0, 0], ["B", "2c", "1/3", "2/3", 0.25]]}}, "values": {"formation_energy_eV_per_atom": -0.252, "energy_above_hull_meV_per_atom": 14, "cohesive_energy_eV_per_atom": 4.87, "band_gap_eV": 0.0, "states_at_fermi_level_per_eV_per_atom": 0.34, "unenhanced_sommerfeld_coefficient_mJ_per_K2_per_mol_of_atoms": 0.81, "density_g_per_cm3": 10.33, "volume_Å3_per_atom": 13.27, "magnetic_order": "none", "dimensions_of_bonding": 3, "is_polar": false, "nearest_neighbours_Å": {"Pd–B": 2.09}, "neighbours": {"Pd": "2 B at 2.09 Å (129° apart) and 12 Pd at 2.81 to 3.00 Å", "B": "6 Pd at 2.09 Å [BPd₆ octahedron]"}, "lowest_mixture_of_other_formulas": [{"formula": "Pd4B", "space_group": "C2/c", "share_of_atoms": 0.625, "formation_energy_eV_per_atom": -0.246, "structure_is_from": "Alexandria"}, {"formula": "Pd2B", "space_group": "Pnnm", "share_of_atoms": 0.375, "formation_energy_eV_per_atom": -0.277, "structure_is_from": "the Materials Project"}], "energy_above_that_mixture_meV_per_atom": 6}, "measured": ["Measured on Pd3B (Pnma): band gap 0 eV (metallic, no gap).", "Measured on Pd3B (Pnma): density 10.925 g/cm³ (X-ray).", "Measured on BPd3 (Pnma): volume 12.49 Å³/atom (diffraction)."], "notes_on_the_results": {"notes": ["The formation energy is relative to fcc Pd (ferromagnetic in r²SCAN, unlike the real metal; the moments lower it by about 10 meV per atom) and α-rhombohedral B.", "The crystal lies 14 meV per atom above another structure of this formula, a measured one (COD 1511295) in space group Pnma. That structure has a formation energy of −0.266 eV per atom and 12.7 Å³ per atom, and is listed with 16 atoms in its primitive cell. On its own mesh of k-points, that structure's gap is zero in r²SCAN.", "No lower state came from starting with parallel spins."]}, "run_times": {"relaxation_and_ground_state": ["The learned potential PET-MAD, first guess at the structure, which DFT may not use (8 atoms): 20 s on 4 vCPUs (AMD EPYC).", "r²SCAN single point, 5 runs (8 atoms): from 9 s (5×5×5 k-mesh, spin-polarised) to 20 s (10×10×10 k-mesh) on 4 vCPUs (AMD EPYC), summing to 70 s.", "r²SCAN relaxation (8 atoms, 8×8×8 k-mesh, 7 steps): 21 s on 4 vCPUs (AMD EPYC).", "r²SCAN relaxation (8 atoms, 10×10×10 k-mesh, 6 steps): 12 s on 16 vCPUs (AMD EPYC).", "r²SCAN single point with band energies (8 atoms, 8×8×8 k-mesh, bands at 188 k-points): 23 s on 4 vCPUs (AMD EPYC).", "Together these used 12 vCPU-minutes."]}}